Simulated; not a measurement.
{"formula": "Rb2KCrI6", "space_group": "R-3", "property": "effective masses", "method": {"name": "r²SCAN+U+rVV10 without spin–orbit coupling or phonons, as the bare bands' conductivity masses, averaged over each edge's carriers at 300 K", "program": "The DFT code and BoltzTraP2 26.3.1", "known_error": "We have no test on magnets, whose masses depend strongly on the functional and the U."}, "notes": ["A carrier's mass is the harmonic mean over directions.", "The distance to the next band is the least at one k-point, among the states within 0.1 eV of the edge.", "A density-of-states mass is that of one band with both spins which would hold as many carriers.", "Spin–orbit coupling on its heavy atoms can change the masses markedly.", "The moments are held in their order, which a real crystal may have lost at 300 K. Another order, even of nearly the same energy, can halve or double a heavy mass.", "These masses can depend strongly on the U, and with the same U two codes differed by a quarter in one of our tests. Real carriers in such a crystal may hop as small polarons, which are left out.", "Coordinates of k are in the reciprocal axes of the conventional cell.", "The remaining notes are on the crystal's structure and ground state.", "In our tests on five chlorides and bromides, the gap in r²SCAN with a U was up to 1.5 eV too narrow.", "With spin–orbit coupling a gap in r²SCAN+U+rVV10 is usually too narrow, so it needn't be nearer the real one than the gap without.", "r²SCAN+U+rVV10 can choose the wrong magnetic order, or give one to a crystal that really has none."], "structure": {"cell": {"a": 8.696, "c": 19.084}, "sites": [["Rb", "6c", 0, 0, 0.2526], ["K", "3a", 0, 0, 0], ["Cr", "3b", 0, 0, 0.5], ["I", "18f", 0.048, 0.4417, 0.2493]], "relaxed_in": "r²SCAN+U+rVV10 (U = 1 eV on Cr)", "starting_structure": "a calculated one from the Alexandria database"}, "values": {"electron_mass_mₑ": 1.8, "electron_masses_by_direction_mₑ": {"in the ab plane": 2.0, "along c": 1.4}, "electron_density_of_states_mass_mₑ": 2.0, "effective_density_of_conduction_states_at_300_K_per_cm3": 7.3e+19, "conduction_bottom_at": "zone-boundary point k = (0, 0.5, 1)", "distance_to_the_next_conduction_band_of_its_spin_eV": 0.13, "distance_to_the_conduction_bottom_of_the_other_spin_eV": 1.88, "hole_mass_mₑ": 2.8, "hole_masses_by_direction_mₑ": {"in the ab plane": 4.8, "along c": 1.5}, "hole_density_of_states_mass_mₑ": 1.8, "effective_density_of_valence_states_at_300_K_per_cm3": 6.1e+19, "valence_top_at": "Γ", "distance_to_the_next_valence_band_of_its_spin_eV": 0.02, "distance_to_the_valence_top_of_the_other_spin_eV": 0.07}, "ground_state": {"method": "r²SCAN+U+rVV10", "program": "dft", "energy_above_hull_meV_per_atom": 39, "magnetic_order": "ferromagnetic"}, "notes_on_the_results": {"notes": ["The remaining notes are on the crystal's structure and ground state.", "The spins lie 8.1 Å or more apart and hardly couple, so they would be paramagnetic at all but the lowest temperatures."]}, "run_times": {"this_property": ["r²SCAN+U+rVV10 single point with band energies, 6 runs (10 atoms, 256 k-points, spin-polarised): from 23 s (bands at 21 k-points) to 90 s (bands at 320 k-points) on 16 vCPUs (Intel Xeon), summing to 5.4 min.", "BoltzTraP2, band interpolation and Boltzmann transport (10 atoms, 14 bands, 457 irreducible k-points): 23 s on 4 vCPUs (AMD EPYC).", "Together these used 88 vCPU-minutes."]}}